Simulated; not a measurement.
{"formula": "CoO2", "space_group": "P-3m1", "property": "lattice thermal conductivity", "of": {"temperature_K": 600}, "method": {"name": "the phonons' Boltzmann equation with three-phonon, four-phonon and isotope scattering but none by spins, and wave-like tunnelling between branches, on forces from r²SCAN+U+rVV10", "program": "The DFT code, phono3py 4.13 and FourPhonon 1.3, with our own scripts for the force constants", "known_error": "In our test of r²SCAN+rVV10 near 300 K on 14 crystals of layers or chains, and none of molecules, it was typically a factor of 1.4 from the measured value, and mostly too high. None of those was a metal or a magnet, or held hydrogen."}, "notes": ["The conductivity is a mean over directions, for the perfect lattice as it is at 0 K, whether or not that survives to this temperature.", "The force constants were fitted to the forces in 92 randomly displaced supercells, with Born charges found by perturbation theory with PBEsol+U, on the crystal as relaxed in that, with a U of 3.32 eV on Co.", "Across weak bonds the value is the least sure: in three layered crystals, other random supercells moved it by 11 to 24%, and the ratio of the best direction to the worst by up to 37%.", "The strongest bonds set the cubic forces' share, which says little of a loosely held atom.", "The carriers' medians are weighted by the heat that each mode carries, and that of the free path needn't be the product of the other two. These medians follow whichever modes still carry the heat, so more scattering can raise them.", "The carriers' speed along a direction is only its part that way, and the figures that name no direction are of the mean.", "Branches are counted from the lowest at each wavevector.", "The phonons' mesh has 5,733 wavevectors, and a listed mode's share of the heat is that of all its equivalent wavevectors together. The modes nearest Γ also stand for the longer waves that the mesh misses, so their shares, and those of the lowest frequencies, depend on the mesh.", "The grains' walls are taken to scatter every phonon. The values by axis within one grain include tunnelling.", "The heat capacity and the diffusivity too are the vibrations' alone.", "Wavevectors q are in the reciprocal axes of the conventional cell.", "The remaining notes are on the crystal's structure and ground state.", "A real form can lie above another if it is made at high pressure or temperature. DFT can also misrank two forms, as r²SCAN puts rutile above anatase, and hcp Co above bcc.", "In our tests on oxides, the gap in r²SCAN with a U missed measured ones by 0.5 eV on average, and was about as often too wide as too narrow.", "r²SCAN+U+rVV10 can choose the wrong magnetic order, or give one to a crystal that really has none."], "caution": "Some of these results are doubtful; see the notes after them.", "values": {"conductivity_W_per_m_K": 63, "conductivity_by_axis_W_per_m_K": {"a": 93, "b": 93, "c": 2.6}, "isotopically_pure_conductivity_W_per_m_K": 63, "conductivity_in_100_nm_grains_W_per_m_K": 40, "conductivity_by_axis_within_one_100_nm_grain_W_per_m_K": {"a": 59, "b": 59, "c": 1.6}, "frequency_below_which_heat_is_carried_in_100_nm_grains_cm-1": {"50%": 188, "90%": 452}, "percent_of_heat_by_the_lowest_three_branches_in_100_nm_grains": 90, "lattice_thermal_diffusivity_mm2_per_s": 17, "isochoric_heat_capacity_MJ_per_m3_K": 3.77, "heat_carriers": {"median_free_path_nm": 36, "median_speed_km_per_s": 5.1, "median_lifetime_ps": 6.5, "percent_of_heat_capacity_that_carries_half_the_heat": 5.4}, "heat_carriers_along_the_best_direction": {"median_speed_km_per_s": 4.3, "median_lifetime_ps": 6.5, "percent_of_heat_capacity_that_carries_half_the_heat": 3.3}, "heat_carriers_along_the_worst_direction": {"median_speed_km_per_s": 1.5, "median_lifetime_ps": 17, "percent_of_heat_capacity_that_carries_half_the_heat": 0.25}, "frequency_below_which_heat_is_carried_cm-1": {"50%": 152, "90%": 353}, "percent_of_heat_by_frequency_cm-1": {"0 to 50": 6, "50 to 100": 26, "100 to 150": 17, "150 to 200": 16, "200 to 250": 11, "250 to 300": 8, "300 to 350": 6, "350 to 400": 3, "400 to 450": 0, "450 to 500": 2, "over 500": 5}, "percent_of_heat_by_branch": {"1": 20, "2": 34, "3": 39, "4": 2, "5": 2, "6": 1, "7 to 9": 2}, "modes_that_carry_the_most_heat": [{"branch": 3, "at": "q = (1/21, 0, 0)", "equivalent_wavevectors": 6, "frequency_cm-1": 56, "speed_km_per_s": 8.5, "lifetime_ps": 72, "percent_of_heat": 2.8}, {"branch": 3, "at": "q = (1/21, 0, 1/13)", "equivalent_wavevectors": 6, "frequency_cm-1": 57, "speed_km_per_s": 8.4, "lifetime_ps": 72, "percent_of_heat": 2.3}, {"branch": 3, "at": "q = (0, 1/21, 1/13)", "equivalent_wavevectors": 6, "frequency_cm-1": 57, "speed_km_per_s": 8.4, "lifetime_ps": 50, "percent_of_heat": 1.6}, {"branch": 3, "at": "q = (1/21, 0, 2/13)", "equivalent_wavevectors": 6, "frequency_cm-1": 58, "speed_km_per_s": 8.1, "lifetime_ps": 54, "percent_of_heat": 1.3}, {"branch": 2, "at": "q = (0, 1/21, 1/13)", "equivalent_wavevectors": 6, "frequency_cm-1": 34, "speed_km_per_s": 4.8, "lifetime_ps": 100, "percent_of_heat": 1.1}, {"branch": 3, "at": "q = (1/21, 1/21, 1/13)", "equivalent_wavevectors": 12, "frequency_cm-1": 97, "speed_km_per_s": 8.3, "lifetime_ps": 21, "percent_of_heat": 1.1}, {"branch": 2, "at": "q = (1/21, 0, 0)", "equivalent_wavevectors": 6, "frequency_cm-1": 33, "speed_km_per_s": 5.0, "lifetime_ps": 77, "percent_of_heat": 1.0}, {"branch": 3, "at": "q = (1/21, 1/21, 2/13)", "equivalent_wavevectors": 12, "frequency_cm-1": 97, "speed_km_per_s": 8.1, "lifetime_ps": 19, "percent_of_heat": 0.8}], "heat_capacity_weighted_anharmonic_linewidth_percent_of_frequency": 0.71, "cubic_forces_at_classical_thermal_displacements_percent_of_harmonic": 17, "four_phonon_percent_of_heat_carrying_phonons_scattering": 10, "tunnelling_percent_of_conductivity": 0}, "structure": {"cell": {"a": 2.803, "c": 4.345}, "sites": [["Co", "1a", 0, 0, 0], ["O", "2d", "1/3", "2/3", 0.2145]], "relaxed_in": "r²SCAN+U+rVV10 (U = 2.3 eV on Co)", "starting_structure": "a calculated one from the Materials Project"}, "ground_state": {"method": "r²SCAN+U+rVV10", "program": "dft", "energy_above_hull_meV_per_atom": 201, "magnetic_order": "antiferromagnetic", "kind_of_order_is_decided_in_this_method": false}, "notes_on_the_results": {"notes": ["The forces are those of the antiferromagnetic state that was calculated, at 0 K. Its spins or orbitals then have less symmetry than the crystal, so the fit averages the force constants over their domains, and misses the harmonic forces by 4.5%. Heat that the spins carry is left out, and so is their scattering of phonons. That scattering would lower the lattice's part, above all where the spins are disordered. In our test at 300 K, MnF₂, MnO and MnTe, and NiO and Fe₂O₃ with a U, came out at 0.7 to 1.4 times their measured conductivities, but Cr₂O₃ at 3.4 times.", "The conductivity would be 20% higher without four-phonon scattering, and 18% lower in the relaxation-time approximation.", "Our own correction for the longest sound waves, which phono3py's mesh samples poorly, gives 4% of the conductivity.", "By the fitted force constants, the lowest optical mode at Γ is 528 cm⁻¹, moving the atoms mostly perpendicular to c, with 100% of its kinetic energy on O; and the lowest mode of the waves that double the cell, at A, is 34 cm⁻¹, moving the atoms mostly perpendicular to c, with 66% of its kinetic energy on Co and 34% on O. Under 40 cm⁻¹ the fit can be off by tens of cm⁻¹, and can hide a weak instability. A mode can be low because its atoms are heavy, so these shares needn't show which atom is held most loosely.", "A separate calculation of its harmonic spectrum, by frozen waves, found no imaginary mode at its own wavevectors.", "The remaining notes are on the crystal's structure and ground state.", "Another structure of this formula, one from our own calculations in space group Pnnm, lies 86 meV per atom below the crystal.", "The magnetic order is undecided, since the states that were compared may fill their orbitals differently.", "In its magnetic order, a distortion strains the crystal by up to 0.9%, which is averaged out in the structure that is given."]}, "run_times": {"this_property": ["Drawing of randomly displaced supercells: 1 s on 4 vCPUs (AMD EPYC).", "r²SCAN+U+rVV10 single point, 94 runs (spin-polarised): from 8 s (18 atoms, 32 k-points) to 38 s (30 atoms, 45 k-points) on 16 vCPUs (AMD EPYC), summing to 29 min.", "r²SCAN+U+rVV10 single point, 2 runs (18 atoms, 24 k-points, spin-polarised): 26 to 59 s each on 4 vCPUs (AMD EPYC).", "PBEsol+U single point, 5 runs (6 atoms, spin-polarised): from 5 s (80 k-points, light settings) to 16 s (640 k-points) on 4 vCPUs (AMD EPYC), summing to 42 s.", "PBEsol+U search for the lowest filling of the orbitals, 2 runs (6 atoms, 48 k-points, spin-polarised, light settings): 3 to 16 s each on 4 vCPUs (AMD EPYC).", "PBEsol+U relaxation, 2 runs (6 atoms, 288 k-points, spin-polarised): 13 s (2 steps) and 32 s (12 steps) on 4 vCPUs (AMD EPYC).", "PBEsol+U relaxation (6 atoms, 648 k-points, spin-polarised, 2 steps): 10 s on 16 vCPUs (AMD EPYC).", "PBEsol+U single point with band energies (6 atoms, 648 k-points, bands at 490 k-points, spin-polarised): 10 s on 16 vCPUs (AMD EPYC).", "PBEsol+U single point with band energies, 2 runs (6 atoms, 648 k-points, spin-polarised): 13 s (bands at 30 k-points) and 16 s (bands at 52 k-points) on 4 vCPUs (AMD EPYC).", "PBEsol+U DFPT permittivity and Born charges with their ground state (6 atoms, 384 k-points, further k-points of its own for the field's response, spin-polarised): 30 s on 16 vCPUs (AMD EPYC).", "phono3py and FourPhonon, phonon Boltzmann transport with three-phonon scattering and randomly sampled four-phonon processes, after a fit of force constants to given forces (3 atoms, 5,733 three-phonon q-points): 7.5 min on 16 vCPUs (AMD EPYC).", "Together these used 10 vCPU-hours."]}}